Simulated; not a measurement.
{"step": "CC(O)CHCO* → OCCHCO* + C*", "face": "Rh(100)", "about": "Part of a network of reactions for the thermal atomic layer deposition of Rh on itself. The slab was cut from the crystal at rev-vdW-DF2's lattice (a = 3.811 Å), and is 7.6 Å thick, with its lowest 60% of atoms held. In rev-vdW-DF2 its surface energy is 14% above that of the lowest face that was tried, (111). In rev-vdW-DF2's tests of this slab with Cl, CO and an adatom, a finer k-mesh than the energies' moved an energy of adsorption by up to 0.01 eV (0.6%), a wider cell (where the site was the same) by 0.007 eV (0.4%), and more held layers by 0.02 eV (1.1%), where the percentages are of those energies' mean size.", "method": "Plane-wave PAW DFT in our DFT code. rev-vdW-DF2 made the structures and vibrations, from starts that learned potentials proposed, and r²SCAN+rVV10, optB88-vdW and RPBE are single points on those structures. optB88-vdW is close kin to rev-vdW-DF2, so their agreement shows little, and RPBE has no dispersion, so it binds large fragments too weakly. A star marks what is adsorbed. Each fragment is alone in its cell on a clean face, where a film that grows is crowded and rough. Energies are electronic, with no zero-point energy unless they say so. The slab is Rh80, with its lowest 48 atoms held, in a cell of 1.16 nm² by 25 Å, with a dipole correction. Its k-mesh is 2×2 shifted for structures and 3×3 for energies, which are extrapolated from a Gaussian smearing of 0.2 eV. Each energy had a search for lower electronic states. rev-vdW-DF2's also tested for a magnet, and the other methods have spin only where it found one. Wavenumbers are with the slab held still, so by the reduced mass the stretch of a bond to one of its atoms is too low, by up to about half where that atom is much the lighter. Reactants and products are each at their lowest found, and apart, from runs that aren't among those timed here. Atoms count as bonded within 1.22 times the sum of their covalent radii plus 0.1 Å, and hollows of different stacking aren't told apart.", "search": "The learned potential PET-MAD began 18 scans and 40 guesses with the bonds half made, and refined the lowest, which it also tried at 24 other places. Another learned potential climbed from 32 copies of the lowest tops. DFT tried 4 of the lowest paths, and a lower one may exist. Moves between sites and conformers are taken to be faster than the step. One calculator jumped between all these structures, which is the likely cause of any warning on its trajectory's energy.", "known_errors": ["Against 15 barriers of small molecules on Ru, Rh, Ir and NiAl, derived from measurements (three are those of functionals that match molecular beams, one of them RPBE), the mean absolute error was 0.41 eV (46% of the mean size) in rev-vdW-DF2, 0.50 (55%) in r²SCAN+rVV10, 0.35 (39%) in optB88-vdW and 0.16 (18%) in RPBE. On average rev-vdW-DF2 put the 7 from the gas 0.56 eV (77%) too low, the 5 splittings on the surface 0.29 eV (31%) too low and the 3 recombinations 0.28 eV (22%) too high. In rev-vdW-DF2, 29 differences between them of over 0.2 eV (0.87 on average) were 58% off, and 86% had the right sign. So rev-vdW-DF2 missed our pass mark (0.2 eV and 25%, with differences under 50% off and 85% right in sign). RPBE met it. Trends between faces are barely tested. No measured case had a halogen, a precursor or a large ligand, or was on Mo or a silicide.", "A random 162 steps were searched again on PET-MAD alone, about three times as hard and from another seed. In rev-vdW-DF2 its top was over 0.1 eV lower (about 14% of a typical barrier) in 24, and that much higher in 11. Only 10 of the lower ones were converged saddles that lead to the products, and those were at most 0.5 eV lower.", "As a test of the program alone, VASP made r²SCAN+rVV10 single points on the same structures for 1099 steps of smaller fragments without spin. Its barriers differed from our DFT code's by a mean 0.004 eV (0.6% of their mean size), and by at most 0.03."], "outcome": "The top is a saddle that was converged on DFT's forces, with a negative curvature along its mode. DFT relaxations from its two sides gave the structures before and after it. Those could stop at 0.05 eV/Å, so either may be a shelf and no true minimum.", "top_above_the_reactants_eV": {"rev-vdW-DF2": 0.8, "r²SCAN+rVV10": 0.82, "optB88-vdW": 0.84, "RPBE": 0.9, "range": "0.10 eV, 12% of their mean size (0.04 eV without RPBE)"}, "reaction_energy_eV": {"rev-vdW-DF2": -0.56, "r²SCAN+rVV10": -0.67, "optB88-vdW": -0.52, "RPBE": -0.46, "range": "0.21 eV, 38% of their mean size (0.15 eV without RPBE)", "signs": "agree"}, "rates": {"about": "By transition-state theory, at kT/h over the highest in free energy of the top and the two sides, with no tunnelling, diffusion or count of equivalent paths. Where two fragments meet, a constant is per site, and is to be multiplied by both coverages. The adsorbate's atoms vibrate harmonically on a rigid slab, with imaginary modes and those under 50 cm⁻¹ raised to that, which understates the entropy of what is loosely bound.", "°C": [200, 300, 400], "forward": {"rev-vdW-DF2_zero_point_change_to_the_top_eV": -0.07, "rev-vdW-DF2_prefactor_over_the_top_at_300_°C_per_s": "2.6e+13", "log10_rate_constant_per_s": {"rev-vdW-DF2": [5.5, 7.0, 8.0], "r²SCAN+rVV10": [5.3, 6.8, 7.9], "optB88-vdW": [5.2, 6.7, 7.8], "RPBE": [4.5, 6.1, 7.3], "range": [1.0, 0.9, 0.7], "range_without_RPBE": [0.3, 0.3, 0.2]}}, "backward": {"rev-vdW-DF2_zero_point_change_to_the_top_eV": -0.01, "rev-vdW-DF2_prefactor_over_the_top_at_300_°C_per_s": "1.0e+13", "log10_rate_constant_per_s": {"rev-vdW-DF2": [-1.4, 1.2, 2.9], "r²SCAN+rVV10": [-2.7, 0.1, 2.0], "optB88-vdW": [-1.3, 1.2, 3.0], "RPBE": [-1.4, 1.2, 3.0], "range": [1.4, 1.1, 1.0], "range_without_RPBE": [1.4, 1.1, 1.0]}}}, "in_rev-vdW-DF2": {"apart": {"CC(O)CHCO*": "C to 4 Rh; C to 1 Rh; C to 2 Rh; O to 2 Rh", "C*": "C to 5 Rh", "OCCHCO*": "C to 1 Rh (×2); C to 2 Rh; O to 2 Rh"}, "along_the_path": {"before": {"eV_against_the_top_on_the_structures_mesh": -0.77, "parting_C1–C2_Å": 1.51, "bonded": "C to 4 Rh; C to 1 Rh; C to 2 Rh; O to 2 Rh"}, "top": {"eV_against_the_top_on_the_structures_mesh": 0.0, "parting_C1–C2_Å": 2.14, "bonded": "C to 5 Rh; C to 1 Rh; C to 2 Rh; O to 2 Rh"}, "after": {"eV_against_the_top_on_the_structures_mesh": -0.22, "parting_C1–C2_Å": 2.9, "bonded": "C to 5 Rh; C to 1 Rh; C to 2 Rh; O to 2 Rh"}}, "at_the_top": {"bonds_to_the_slab_Å": {"C1–Rh(s)": [1.95, 1.97, 2.05, 2.11, 2.18], "C4–Rh(s)": [2.25], "C6–Rh(s)": [2.02, 2.18], "O7–Rh(s)": [2.13, 2.2]}, "own_bonds_Å": {"C2–O3": 1.18, "C2–C4": 1.42, "C4–H5": 1.1, "C4–C6": 1.43, "C6–O7": 1.32}, "bader_charge_e": -1.02, "bader_charges_e": {"C1": -0.56, "C2": 1.0, "O3": -1.05, "C4": -0.03, "H5": 0.11, "C6": 0.5, "O7": -1.01}, "work_function_eV": {"clean": 5.37, "with_it": 5.2}, "d_band_centre_of_the_bonded_atoms_when_clean_eV": -1.78, "largest_move_of_a_slab_atom_Å": 0.25, "wavenumbers_cm-1": "311i 60 112 177 213 231 309 348 426 438 494 524 539 586 762 980 1092 1167 1325 1879 3043", "structure_Å": "C1 0.00 0.00 0.34; C2 -0.55 0.18 2.40; O3 -0.65 -0.75 3.11; C4 -0.76 1.59 2.34; H5 -1.37 2.03 3.15; C6 0.05 2.39 1.48; O7 0.04 3.70 1.61; Rh(s) -0.02 0.12 -1.83; Rh(s) -1.45 -1.31 0.09; Rh(s) -1.49 1.49 0.22; Rh(s) 1.43 -1.31 0.11; Rh(s) 1.34 1.54 0.18; Rh(s) -1.42 4.21 0.05; Rh(s) 1.39 4.22 0.05"}}, "run_times": ["a search for a fragment's poses with the learned potential PET-MAD (87 atoms): 983 s on 16 vCPUs (AMD EPYC).", "a search for a step's saddles with the learned potential PET-MAD (87 atoms): 782 s on 16 vCPUs (AMD EPYC).", "rev-vdW-DF2 search for a saddle and its ends in our DFT code, with the learned potential PET-MAD choosing the steps, 2 runs (87 atoms): 771 to 2,567 s each on 16 vCPUs (AMD EPYC, Intel Xeon).", "rev-vdW-DF2 relaxation of a slab in our DFT code (80 atoms): 67 s on 16 vCPUs (Intel Xeon).", "rev-vdW-DF2 single point on a slab in our DFT code, with a search for lower electronic states, 3 runs (80 to 87 atoms): 36 to 509 s each on 16 vCPUs (AMD EPYC).", "r²SCAN+rVV10 single point on a slab in our DFT code, with a search for lower electronic states, 2 runs (80 to 87 atoms): 157 to 211 s each on 16 vCPUs (AMD EPYC).", "optB88-vdW single point on a slab in our DFT code, with a search for lower electronic states, 2 runs (80 to 87 atoms): 113 to 129 s each on 16 vCPUs (Intel Xeon).", "RPBE single point on a slab in our DFT code, with a search for lower electronic states, 2 runs (80 to 87 atoms): 153 to 167 s each on 16 vCPUs (Intel Xeon).", "searches for saddles and their ends with a learned potential, and not DFT (87 atoms): 13 s on one shared H100.", "rev-vdW-DF2 force constants of an adsorbate by finite differences in our DFT code, 2 runs (87 atoms): 519 to 523 s each on 16 vCPUs (AMD EPYC, Intel Xeon)."]}